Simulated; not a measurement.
{"step": "CHC(O)CHCO* + O* → CC(O)CHCO* + OH*", "face": "Ru(10-11)", "about": "Part of a network of reactions for the thermal atomic layer deposition of Ru on itself. The slab was cut from the crystal at rev-vdW-DF2's lattice (a = 2.711, c = 4.276 Å), and is 6.5 Å thick, with its lowest 50% of atoms held. In rev-vdW-DF2 its surface energy is 10% above that of the lowest face that was tried, (0001). In rev-vdW-DF2's tests of this slab with Cl, CO and an adatom, a finer k-mesh than the energies' moved an energy of adsorption by up to 0.02 eV (1.0%), a wider cell (where the site was the same) by 0.008 eV (0.4%), and more held layers by 0.09 eV (4.8%), where the percentages are of those energies' mean size.", "method": "Plane-wave PAW DFT in our DFT code. rev-vdW-DF2 made the structures and vibrations, from starts that learned potentials proposed, and r²SCAN+rVV10, optB88-vdW and RPBE are single points on those structures. optB88-vdW is close kin to rev-vdW-DF2, so their agreement shows little, and RPBE has no dispersion, so it binds large fragments too weakly. A star marks what is adsorbed. Each fragment is alone in its cell on a clean face, where a film that grows is crowded and rough. Energies are electronic, with no zero-point energy unless they say so. The slab is Ru56, with its lowest 28 atoms held, in a cell of 0.93 nm² by 22.5 Å, with a dipole correction. Its k-mesh is 2×2 shifted for structures and 3×3 for energies, which are extrapolated from a Gaussian smearing of 0.2 eV. Each energy had a search for lower electronic states. rev-vdW-DF2's also tested for a magnet, and the other methods have spin only where it found one. Wavenumbers are with the slab held still, so by the reduced mass the stretch of a bond to one of its atoms is too low, by up to about half where that atom is much the lighter. Reactants and products are each at their lowest found, and apart, from runs that aren't among those timed here. Atoms count as bonded within 1.22 times the sum of their covalent radii plus 0.1 Å, and hollows of different stacking aren't told apart.", "search": "The learned potential PET-MAD began 18 scans and 40 guesses with the bonds half made, and refined the lowest, which it also tried at 24 other places. Another learned potential climbed from 32 copies of the lowest tops. DFT tried 2 of the lowest paths, and a lower one may exist. Moves between sites and conformers are taken to be faster than the step. One calculator jumped between all these structures, which is the likely cause of any warning on its trajectory's energy.", "known_errors": ["Against 15 barriers of small molecules on Ru, Rh, Ir and NiAl, derived from measurements (three are those of functionals that match molecular beams, one of them RPBE), the mean absolute error was 0.41 eV (46% of the mean size) in rev-vdW-DF2, 0.50 (55%) in r²SCAN+rVV10, 0.35 (39%) in optB88-vdW and 0.16 (18%) in RPBE. On average rev-vdW-DF2 put the 7 from the gas 0.56 eV (77%) too low, the 5 splittings on the surface 0.29 eV (31%) too low and the 3 recombinations 0.28 eV (22%) too high. In rev-vdW-DF2, 29 differences between them of over 0.2 eV (0.87 on average) were 58% off, and 86% had the right sign. So rev-vdW-DF2 missed our pass mark (0.2 eV and 25%, with differences under 50% off and 85% right in sign). RPBE met it. Trends between faces are barely tested. No measured case had a halogen, a precursor or a large ligand, or was on Mo or a silicide.", "A random 162 steps were searched again on PET-MAD alone, about three times as hard and from another seed. In rev-vdW-DF2 its top was over 0.1 eV lower (about 14% of a typical barrier) in 24, and that much higher in 11. Only 10 of the lower ones were converged saddles that lead to the products, and those were at most 0.5 eV lower.", "As a test of the program alone, VASP made r²SCAN+rVV10 single points on the same structures for 1099 steps of smaller fragments without spin. Its barriers differed from our DFT code's by a mean 0.004 eV (0.6% of their mean size), and by at most 0.03."], "outcome": "The top is a saddle that was converged on DFT's forces, with a negative curvature along its mode. DFT relaxations from its two sides gave the structures before and after it. Those could stop at 0.05 eV/Å, so either may be a shelf and no true minimum.", "top_above_the_reactants_eV": {"rev-vdW-DF2": 1.61, "r²SCAN+rVV10": 1.72, "optB88-vdW": 1.57, "RPBE": 1.62, "range": "0.15 eV, 9% of their mean size (0.15 eV without RPBE)"}, "reaction_energy_eV": {"rev-vdW-DF2": 0.2, "r²SCAN+rVV10": 0.09, "optB88-vdW": 0.27, "RPBE": 0.3, "range": "0.21 eV, 98% of their mean size (0.18 eV without RPBE)", "signs": "agree"}, "rates": {"about": "By transition-state theory, at kT/h over the highest in free energy of the top and the two sides, with no tunnelling, diffusion or count of equivalent paths. Where two fragments meet, a constant is per site, and is to be multiplied by both coverages. The adsorbate's atoms vibrate harmonically on a rigid slab, with imaginary modes and those under 50 cm⁻¹ raised to that, which understates the entropy of what is loosely bound.", "°C": [200, 300, 400], "forward": {"rev-vdW-DF2_zero_point_change_to_the_top_eV": -0.14, "rev-vdW-DF2_prefactor_over_the_top_at_300_°C_per_s": "7.2e+12", "log10_rate_constant_per_s": {"rev-vdW-DF2": [-2.8, 0.0, 1.9], "r²SCAN+rVV10": [-4.1, -1.1, 1.0], "optB88-vdW": [-2.5, 0.2, 2.2], "RPBE": [-2.9, -0.1, 1.8], "range": [1.6, 1.3, 1.2], "range_without_RPBE": [1.6, 1.3, 1.2]}}, "backward": {"rev-vdW-DF2_zero_point_change_to_the_top_eV": -0.14, "rev-vdW-DF2_prefactor_over_the_top_at_300_°C_per_s": "3.5e+12", "log10_rate_constant_per_s": {"rev-vdW-DF2": [-1.0, 1.4, 3.0], "r²SCAN+rVV10": [-3.4, -0.6, 1.4], "optB88-vdW": [0.1, 2.3, 3.8], "RPBE": [0.0, 2.2, 3.7], "range": [3.5, 2.9, 2.4], "range_without_RPBE": [3.5, 2.9, 2.4]}}}, "in_rev-vdW-DF2": {"apart": {"CHC(O)CHCO*": "C to 2 Ru (×3); O to 1 Ru; C to 1 Ru; O to 2 Ru", "O*": "O to 3 Ru", "CC(O)CHCO*": "C to 4 Ru; C to 2 Ru (×2); O to 2 Ru (×2); C to 1 Ru", "OH*": "O to 3 Ru"}, "along_the_path": {"before": {"eV_against_the_top_on_the_structures_mesh": -0.83, "parting_C1–H2_Å": 1.1, "forming_H2–O9_Å": 2.37, "bonded": "C to 2 Ru (×3); O to 1 Ru; C to 1 Ru; O to 2 Ru (×2)"}, "top": {"eV_against_the_top_on_the_structures_mesh": 0.0, "parting_C1–H2_Å": 1.4, "forming_H2–O9_Å": 1.23, "bonded": "C to 2 Ru (×3); O to 1 Ru; C to 1 Ru; O to 2 Ru (×2)"}, "after": {"eV_against_the_top_on_the_structures_mesh": -1.11, "parting_C1–H2_Å": 3.15, "forming_H2–O9_Å": 0.98, "bonded": "C to 4 Ru; C to 2 Ru (×2); O to 2 Ru (×3); C to 1 Ru"}}, "at_the_top": {"bonds_to_the_slab_Å": {"C1–Ru(s)": [2.01, 2.07], "C3–Ru(s)": [2.44, 2.52], "O4–Ru(s)": [2.1], "C5–Ru(s)": [2.19], "C7–Ru(s)": [2.02, 2.17], "O8–Ru(s)": [2.11, 2.22], "O9–Ru(s)": [1.99, 2.0]}, "own_bonds_Å": {"C1–H2": 1.4, "C1–C3": 1.46, "C3–O4": 1.35, "C3–C5": 1.47, "C5–H6": 1.1, "C5–C7": 1.43, "C7–O8": 1.37, "H2–O9": 1.23}, "bader_charge_e": -2.13, "bader_charges_e": {"C1": -0.5, "H2": 0.43, "C3": 0.55, "O4": -1.0, "C5": -0.1, "H6": 0.08, "C7": 0.29, "O8": -0.99, "O9": -0.9}, "work_function_eV": {"clean": 5.2, "with_it": 5.39}, "d_band_centre_of_the_bonded_atoms_when_clean_eV": -1.38, "largest_move_of_a_slab_atom_Å": 0.16, "wavenumbers_cm-1": "1516i 156 213 244 271 301 335 359 383 439 470 504 515 524 574 601 645 823 878 997 1051 1079 1165 1178 1250 1314 3019", "structure_Å": "C1 0.00 0.00 1.37; H2 -0.04 1.37 1.66; C3 0.99 -1.02 1.71; O4 2.28 -0.68 1.92; C5 0.76 -2.47 1.89; H6 1.50 -2.97 2.53; C7 -0.29 -3.24 1.31; O8 -0.27 -4.60 1.47; O9 -0.16 2.57 1.39; Ru(s) 0.93 0.18 -0.41; Ru(s) -1.66 0.11 0.14; Ru(s) 1.01 -2.56 -0.29; Ru(s) 3.23 -1.12 0.10; Ru(s) -1.71 -2.53 0.06; Ru(s) 1.00 -5.25 -0.23; Ru(s) -1.71 -5.26 0.07; Ru(s) 0.99 2.92 -0.21; Ru(s) -1.66 2.90 0.12"}}, "run_times": ["a search for a fragment's poses with the learned potential PET-MAD (64 atoms): 441 s on 16 vCPUs (Intel Xeon).", "a search for a step's saddles with the learned potential PET-MAD (65 atoms): 916 s on 16 vCPUs (AMD EPYC).", "rev-vdW-DF2 search for a saddle and its ends in our DFT code, with the learned potential PET-MAD choosing the steps (65 atoms): 474 s on 16 vCPUs (AMD EPYC).", "rev-vdW-DF2 relaxation of a slab in our DFT code (56 atoms): 27 s on 16 vCPUs (AMD EPYC).", "rev-vdW-DF2 single point on a slab in our DFT code, with a search for lower electronic states, 3 runs (56 to 65 atoms): 19 to 845 s each on 16 vCPUs (AMD EPYC, Intel Xeon).", "r²SCAN+rVV10 single point on a slab in our DFT code, with a search for lower electronic states, 2 runs (56 to 65 atoms): 134 to 147 s each on 16 vCPUs (AMD EPYC).", "optB88-vdW single point on a slab in our DFT code, with a search for lower electronic states, 2 runs (56 to 65 atoms): 31 to 45 s each on 16 vCPUs (AMD EPYC).", "RPBE single point on a slab in our DFT code, with a search for lower electronic states, 2 runs (56 to 65 atoms): 35 to 65 s each on 16 vCPUs (AMD EPYC, Intel Xeon).", "searches for saddles and their ends with a learned potential, and not DFT (65 atoms): 16 s on one shared H100.", "rev-vdW-DF2 force constants of an adsorbate by finite differences in our DFT code, 2 runs (65 atoms): 243 to 285 s each on 16 vCPUs (AMD EPYC)."]}